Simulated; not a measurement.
{"material": "amorphous Si₂₇Se₇₃", "family": "selector and phase-change alloys", "design": {"base": "Se", "second": "Si", "second_percent": 27, "third": null, "third_percent": 0, "fourth": null, "fourth_percent": 0}, "nominal_atomic_percent": {"Se": 73.0, "Si": 27.0}, "method": "One cell of this glass, which learned potentials quenched from the melt and DFT then relaxed. One cell's values scatter about the glass's. The melts were cooled under a load, which was chosen to bring six trial glasses near their measured densities. So fast a quench leaves more disorder than a real glass has, and the composition may really crystallise or unmix. VASP then calculated the cells in r²SCAN+rVV10 at one k-point, without spin. A cell counts as relaxed if no force is over 0.15 eV/Å. A learned potential proposes how the ions follow a strain or a field, and directions in which it slides are pinned. That can leave one cell's modulus a fifth too high. The moduli are Voigt's averages, an upper bound. Neighbours are counted within 0.4 Å of the sum of their covalent radii but not across four-membered rings, and their means are over the atoms. The mean bond length averages each kind of bond's median. The formation energy is from the elements' crystals and molecules, whose runs had their own cutoff and k-meshes, with no correction. The electrons' responses are plain r²SCAN's. The spectrum is of independent electrons on a finer mesh, with the empty bands raised by HSE06's shift. Tauc's line is fitted where α is 100,000 to 400,000 per cm. The index is at 1550 nm, from that spectrum alone. The index leaves out the defects' absorption, below the Tauc gap or under 0.25 eV in r²SCAN. A nearly gapless cell's index can be a fifth from the others'.", "check_against_measurements": {"summary": "Against measurements on chalcogenide films and glasses, this method's mean error, and its root-mean-square error in a change, were: density 3% low and 4% (32 cases, and 1 with no value); Young's modulus 14% low and 20% (32 cases); index 7% high and 11% (18 cases); dielectric constant κ 4% high and 24% (8 cases, and 2 with no value); Tauc gap 22% low and 29% (27 cases). Over amorphous materials of all sorts, they were 1% high and 2% for 50 bond lengths, and 1% high and 13% for 53 coordination numbers. Between like materials the Tauc gap did no better than predicting no change. There were too few cases to judge dielectric constant κ. No formation energy or thermal conductivity was compared.", "properties": {"density": {"bar": "met", "least_change_taken_as_resolved": "10%"}, "Young's modulus": {"bar": "missed, with an error in a change of 20%, against a bar of 13% and 44% for predicting no change", "least_change_taken_as_resolved": "22%"}, "refractive index": {"bar": "missed, with an error in a change of 11%, against a bar of 3.5% and 22% for predicting no change", "least_change_taken_as_resolved": "13%"}, "mean bond length": {"bar": "missed, with an error in a change of 2.7% among films, against a bar of 2% and 22% for predicting no change", "least_change_taken_as_resolved": "4%"}, "mean coordination number": {"bar": "missed, with an error in a change of 13% (15% among films), against a bar of 10% and 69% for predicting no change", "least_change_taken_as_resolved": "17%"}}, "failed": {"Tauc gap, between like materials": "an error in a change of 29%, against a bar of 9% and 24% for predicting no change"}}, "atoms_in_the_cell": {"Se": 73, "Si": 27}, "density_g_per_cm3": 3.371, "youngs_modulus_gpa": 9.599, "mean_coordination": 2.54, "mean_bond_length_angstrom": 2.299, "formation_energy_ev_per_atom": -0.321, "bulk_modulus_gpa": 8.502, "shear_modulus_gpa": 3.658, "failures": [], "structure_from_the_learned_potential": {"cubic_cell_side_angstrom": 14.572, "positions_angstrom": {"Se": [[11.226, 7.064, 1.177], [5.22, 7.127, 7.156], [8.936, 3.973, 2.162], [6.357, 13.801, 2.874], [7.669, 9.93, 2.044], [4.647, 10.532, 14.512], [2.698, 8.516, 8.86], [14.337, 10.068, 9.544], [6.757, 14.054, 11.589], [0.444, 7.567, 1.093], [8.69, 7.298, 8.19], [2.156, 8.566, 5.505], [9.09, 1.099, 4.017], [14.312, 1.905, 5.632], [4.717, 7.717, 2.982], [8.826, 1.031, 14.388], [7.55, 10.953, 9.713], [5.505, 13.628, 6.265], [10.902, 5.02, 6.27], [0.18, 2.941, 9.284], [2.344, 3.828, 13.188], [7.982, 7.282, 4.564], [6.486, 2.48, 9.175], [11.847, 1.779, 1.7], [9.726, 12.965, 1.407], [13.837, 9.543, 1.436], [0.403, 13.902, 7.926], [5.048, 13.657, 8.545], [2.272, 8.158, 12.549], [11.117, 11.212, 2.191], [7.193, 4.592, 10.083], [3.846, 8.361, 14.345], [10.047, 8.495, 4.545], [3.748, 0.814, 0.377], [7.891, 5.582, 0.774], [3.042, 2.048, 7.462], [13.786, 4.475, 14.322], [6.736, 10.752, 13.404], [9.213, 7.309, 12.558], [5.552, 10.335, 5.143], [5.781, 8.069, 11.044], [3.495, 4.927, 9.931], [6.016, 1.374, 6.005], [13.66, 9.543, 3.78], [13.123, 7.618, 12.356], [12.035, 12.834, 9.686], [0.614, 1.573, 1.783], [14.143, 8.007, 8.401], [9.96, 1.491, 10.828], [11.469, 5.55, 9.914], [9.26, 3.567, 7.206], [3.0, 4.506, 0.779], [12.592, 13.125, 4.999], [1.772, 5.475, 6.909], [6.145, 5.062, 6.467], [13.543, 4.854, 3.225], [12.474, 0.115, 13.136], [8.677, 13.917, 8.052], [2.581, 10.925, 2.755], [12.203, 8.166, 7.061], [13.386, 11.238, 12.76], [3.682, 2.544, 3.709], [9.745, 12.603, 12.48], [5.912, 3.07, 2.899], [3.482, 1.129, 11.14], [1.484, 10.711, 6.262], [3.917, 11.115, 10.927], [8.964, 12.001, 4.973], [10.499, 4.013, 13.304], [10.838, 9.424, 10.356], [6.034, 2.872, 12.871], [11.58, 1.177, 7.589], [0.05, 13.202, 3.76]], "Si": [[6.811, 1.216, 3.895], [9.859, 5.97, 14.265], [7.091, 13.179, 9.513], [3.72, 9.451, 4.112], [10.842, 6.532, 7.96], [0.759, 11.08, 4.137], [10.111, 2.761, 0.587], [0.858, 1.532, 7.595], [10.22, 0.246, 12.739], [13.637, 3.231, 1.641], [3.653, 8.842, 10.89], [3.877, 2.164, 13.119], [7.833, 5.184, 7.995], [9.427, 10.374, 3.427], [6.565, 8.848, 3.71], [8.601, 13.543, 3.331], [5.749, 1.496, 11.088], [10.55, 14.519, 9.236], [11.117, 7.36, 11.284], [6.018, 10.336, 11.276], [12.931, 9.59, 11.241], [2.741, 2.419, 1.648], [13.294, 0.074, 6.552], [11.96, 12.798, 11.968], [2.106, 3.853, 8.495], [3.359, 6.433, 8.228], [13.284, 6.065, 1.285]]}}, "structure_relaxed_by_dft": {"cubic_cell_side_angstrom": 14.756, "positions_angstrom": {"Se": [[11.781, 7.306, 0.645], [5.054, 7.37, 7.402], [9.972, 3.979, 2.242], [6.638, 13.904, 3.0], [7.434, 9.97, 1.964], [4.505, 10.944, 14.59], [2.044, 8.036, 9.55], [14.117, 10.211, 9.264], [6.683, 14.082, 11.671], [0.556, 7.888, 1.511], [8.569, 7.301, 8.3], [2.348, 9.155, 6.18], [9.464, 0.771, 4.279], [14.004, 1.952, 5.756], [4.426, 7.991, 3.291], [9.466, 1.124, 0.019], [7.403, 10.978, 9.799], [5.554, 13.814, 6.291], [10.585, 5.083, 6.071], [0.253, 3.008, 9.265], [3.207, 4.689, 13.22], [7.769, 7.363, 4.57], [6.673, 2.355, 9.318], [12.813, 1.716, 1.694], [10.052, 13.092, 1.515], [13.889, 9.696, 2.02], [0.118, 14.176, 8.055], [4.985, 13.804, 8.568], [2.157, 8.371, 13.019], [10.963, 10.899, 1.77], [7.264, 4.514, 10.177], [3.769, 8.767, 14.747], [9.943, 8.192, 4.043], [3.361, 1.37, 0.228], [8.615, 5.221, 0.769], [2.823, 1.995, 7.07], [14.7, 4.683, 0.125], [6.578, 10.922, 13.428], [9.495, 6.856, 12.563], [5.674, 10.65, 5.194], [5.564, 8.083, 11.237], [3.693, 4.63, 9.743], [6.169, 1.362, 6.047], [13.894, 9.766, 4.357], [13.36, 7.517, 11.993], [11.871, 12.833, 9.739], [1.307, 2.531, 2.999], [13.922, 8.192, 8.049], [9.93, 1.356, 11.068], [11.564, 5.497, 9.609], [9.006, 3.62, 7.074], [3.759, 5.023, 0.75], [12.535, 13.266, 5.177], [1.791, 5.603, 6.924], [5.879, 5.297, 6.617], [13.398, 5.139, 3.37], [12.743, 14.656, 13.065], [8.602, 13.967, 8.175], [2.48, 11.232, 3.089], [11.914, 8.256, 6.823], [13.337, 11.094, 12.707], [4.426, 3.128, 3.642], [9.827, 12.725, 12.767], [6.706, 3.056, 2.936], [3.588, 1.44, 11.347], [1.525, 11.335, 6.656], [3.716, 11.078, 10.895], [9.15, 11.738, 4.899], [11.472, 3.9, 13.523], [10.754, 9.279, 10.352], [6.424, 2.637, 13.114], [11.427, 1.163, 7.826], [14.576, 13.461, 3.974]], "Si": [[7.208, 1.104, 4.044], [10.462, 5.783, 14.311], [6.97, 13.22, 9.585], [3.677, 9.826, 4.461], [10.688, 6.56, 7.81], [0.704, 11.43, 4.527], [11.015, 2.697, 0.657], [0.646, 1.568, 7.532], [10.469, 0.158, 12.946], [14.245, 3.509, 2.014], [3.417, 8.822, 11.185], [4.134, 2.606, 13.225], [7.658, 5.219, 8.052], [9.343, 10.212, 3.185], [6.412, 9.014, 3.759], [8.866, 13.482, 3.445], [5.885, 1.437, 11.256], [10.428, 14.589, 9.411], [11.26, 7.194, 11.134], [5.827, 10.37, 11.335], [12.905, 9.548, 11.066], [3.172, 3.049, 1.734], [13.118, 0.091, 6.731], [11.987, 12.769, 12.021], [2.148, 3.807, 8.3], [3.25, 6.457, 8.454], [13.692, 6.283, 1.402]]}}, "run_times": ["melt and quench on a learned NEP in LAMMPS, and an anneal on PET-MAD-S 1.6, 6 runs (100 atoms): 816 to 868 s each on 4 vCPUs (AMD EPYC).", "r²SCAN+rVV10 relaxation in VASP, 6 runs (100 atoms): 466 to 1,747 s each on 16 vCPUs (AMD EPYC).", "r²SCAN response to a field in VASP, 4 runs (100 atoms): 1,886 to 2,504 s each on 16 vCPUs (AMD EPYC).", "r²SCAN+rVV10 force constants in VASP, 4 runs (100 atoms): 440 to 682 s each on 16 vCPUs (AMD EPYC, Intel Xeon).", "r²SCAN+rVV10 elastic constants in VASP, 6 runs (100 atoms): 993 to 2,201 s each on 16 vCPUs (AMD EPYC, Intel Xeon).", "HSE06 levels in VASP, 4 runs (100 atoms): 145 to 238 s each on 16 vCPUs (AMD EPYC, Intel Xeon).", "r²SCAN optical spectrum in VASP, 4 runs (100 atoms): 355 to 751 s each on 16 vCPUs (AMD EPYC, Intel Xeon)."]}